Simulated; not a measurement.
{"material": "amorphous La₀.₅Sc₀.₅O₀.₉₁N₀.₃₉ on GaN", "family": "amorphous insulators on GaN and silicon carbide", "design": {"channel": "GaN", "host": "La", "guest": "Sc", "share": 0.5, "nitrogen": 0.3}, "what": "one periodic stack of amorphous La₀.₅Sc₀.₅O₀.₉₁N₀.₃₉ and GaN(0001), with two interfaces", "formula": "Ga120La23Sc23H18N140O48", "method": "Quenched from the melt with the learned potential PET-MAD, and partly relaxed in r²SCAN with the channel's inner planes held. The barriers use this stack's line-up, HSE06 edges for the channel, and dielectric-dependent PBE0 edges for the vibrating glass. The channel is two mirrored halves, whose backs are capped with hydrogen and face each other across a gap.", "check_against_measurements": {"summary": "Barriers for holes were compared with 18 photoemission values from three groups, mostly of simple oxides on GaN. A change of insulator within one group's values was 0.63 eV off, against 1.03 eV for predicting no change, but among the metal oxides alone it was hardly better than predicting no change. Barriers for electrons failed the same check (1.6 eV off, no better than no change), and oxynitrides, the interface's own dipole and the other properties are unchecked.", "properties": {"barrier for holes": {"bar": "missed, with an error in a change of 0.63 eV, where 0.5 was allowed and predicting no change gives 1.03", "least_change_taken_as_resolved": "0.65 eV"}}, "failed": {"barrier for electrons": "an error in a change of 1.63 eV, against a bar of 0.50 and 1.60 for predicting no change"}}, "known_limit": "Against 12 measured cases on GaN and SiC, ten of this method's conduction edges were within about 0.8 eV, as often high as low. MgO's was about 3 eV too low, and that of an oxide of Al and Ti 1.5 eV too high. So a change in the barrier for electrons between insulators was no better than predicting none.", "caveats": ["By our own rule, a cell is partly crystallised if its cations' strongest Bragg peak is over half a perfect crystal's. Glassy ones have 0.15 to 0.4 of it, and some lie between.", "The hybrid's gaps of these glasses can miss those of real films by about 2 eV either way. Silica's is 9.9 eV against a measured 8.9 (Afanas'ev and Stesmans, 2000), and MgO's barriers on GaN are 2.3 eV for holes and 0.1 for electrons, against a measured 1.2 and 2.8 (Supardan and colleagues, 2019)."], "against_photoemission": "This very pair wasn't compared. In the check's La₂O₃ on GaN, the barrier for holes is 0.97 eV below one group's measured value. Nitrogen moves the valence edge, and this design may miss by another amount.", "quench_ps": 13.8, "partly_crystallised": false, "strongest_bragg_peak_of_the_cations": 0.466, "barriers_ev": {"electrons": 0.889, "holes": -0.445}, "r2scan_gap_at_one_k_point_ev": 0.486, "largest_force_left_ev_angstrom": 0.219, "structure_from_learned_potential": {"lattice_angstrom": [[9.567, 5.524, 0.0], [-9.567, 5.524, 0.0], [0.0, 0.0, 48.055]], "sites_fractional": [["Ga", 0.9979, 0.497, 0.5838], ["Ga", 0.1729, 0.8273, 0.5867], ["Ga", 0.0007, 0.994, 0.5847], ["Ga", 0.1606, 0.3325, 0.5862], ["Ga", 0.3428, 0.6647, 0.5846], ["Ga", 0.3295, 0.162, 0.5851], ["Ga", 0.4968, 0.4954, 0.5823], ["Ga", 0.6618, 0.8336, 0.5709], ["Ga", 0.4993, 0.0013, 0.5836], ["Ga", 0.6681, 0.3354, 0.5881], ["Ga", 0.837, 0.6666, 0.5827], ["Ga", 0.8298, 0.1569, 0.5835], ["N", 0.1708, 0.6617, 0.5717], ["N", 0.331, 0.9976, 0.5711], ["N", 0.1637, 0.1654, 0.572], ["N", 0.3296, 0.4933, 0.5701], ["N", 0.4965, 0.8362, 0.5679], ["N", 0.4998, 0.3282, 0.5715], ["N", 0.6658, 0.6653, 0.5702], ["N", 0.8368, 0.9957, 0.5687], ["N", 0.6678, 0.1688, 0.5719], ["N", 0.8302, 0.4975, 0.5706], ["N", 0.0069, 0.8313, 0.5713], ["N", 0.9939, 0.3279, 0.5709], ["Ga", 0.1669, 0.6664, 0.5306], ["Ga", 0.3322, 0.9996, 0.5303], ["Ga", 0.1671, 0.1675, 0.5307], ["Ga", 0.3318, 0.4987, 0.5298], ["Ga", 0.4953, 0.8337, 0.5276], ["Ga", 0.5002, 0.3313, 0.5305], ["Ga", 0.6667, 0.6629, 0.5282], ["Ga", 0.8378, 0.0035, 0.5279], ["Ga", 0.6668, 0.1679, 0.5306], ["Ga", 0.8324, 0.4982, 0.53], ["Ga", 0.0022, 0.8337, 0.5303], ["Ga", 0.0001, 0.3332, 0.5301], ["N", 0.0, 0.5, 0.5165], ["N", 0.1667, 0.8333, 0.5165], ["N", 0.0, 0.0, 0.5165], ["N", 0.1667, 0.3333, 0.5165], ["N", 0.3333, 0.6667, 0.5165], ["N", 0.3333, 0.1667, 0.5165], ["N", 0.5, 0.5, 0.5165], ["N", 0.6667, 0.8333, 0.5165], ["N", 0.5, 0.0, 0.5165], ["N", 0.6667, 0.3333, 0.5165], ["N", 0.8333, 0.6667, 0.5165], ["N", 0.8333, 0.1667, 0.5165], ["Ga", 0.0, 0.5, 0.4758], ["Ga", 0.1667, 0.8333, 0.4758], ["Ga", 0.0, 0.0, 0.4758], ["Ga", 0.1667, 0.3333, 0.4758], ["Ga", 0.3333, 0.6667, 0.4758], ["Ga", 0.3333, 0.1667, 0.4758], ["Ga", 0.5, 0.5, 0.4758], ["Ga", 0.6667, 0.8333, 0.4758], ["Ga", 0.5, 0.0, 0.4758], ["Ga", 0.6667, 0.3333, 0.4758], ["Ga", 0.8333, 0.6667, 0.4758], ["Ga", 0.8333, 0.1667, 0.4758], ["N", 0.1667, 0.6667, 0.4625], ["N", 0.3333, 1.0, 0.4625], ["N", 0.1667, 0.1667, 0.4625], ["N", 0.3333, 0.5, 0.4625], ["N", 0.5, 0.8333, 0.4625], ["N", 0.5, 0.3333, 0.4625], ["N", 0.6667, 0.6667, 0.4625], ["N", 0.8333, 1.0, 0.4625], ["N", 0.6667, 0.1667, 0.4625], ["N", 0.8333, 0.5, 0.4625], ["N", 0.0, 0.8333, 0.4625], ["N", 1.0, 0.3333, 0.4625], ["Ga", 0.1667, 0.6667, 0.4217], ["Ga", 0.3333, 1.0, 0.4217], ["Ga", 0.1667, 0.1667, 0.4217], ["Ga", 0.3333, 0.5, 0.4217], ["Ga", 0.5, 0.8333, 0.4217], ["Ga", 0.5, 0.3333, 0.4217], ["Ga", 0.6667, 0.6667, 0.4217], ["Ga", 0.8333, 1.0, 0.4217], ["Ga", 0.6667, 0.1667, 0.4217], ["Ga", 0.8333, 0.5, 0.4217], ["Ga", 0.0, 0.8333, 0.4217], ["Ga", 1.0, 0.3333, 0.4217], ["N", 0.0, 0.5, 0.4084], ["N", 0.1667, 0.8333, 0.4084], ["N", 0.0, 0.0, 0.4084], ["N", 0.1667, 0.3333, 0.4084], ["N", 0.3333, 0.6667, 0.4084], ["N", 0.3333, 0.1667, 0.4084], ["N", 0.5, 0.5, 0.4084], ["N", 0.6667, 0.8333, 0.4084], ["N", 0.5, 0.0, 0.4084], ["N", 0.6667, 0.3333, 0.4084], ["N", 0.8333, 0.6667, 0.4084], ["N", 0.8333, 0.1667, 0.4084], ["Ga", 0.0, 0.5, 0.3677], ["Ga", 0.1667, 0.8333, 0.3677], ["Ga", 0.0, 0.0, 0.3677], ["Ga", 0.1667, 0.3333, 0.3677], ["Ga", 0.3333, 0.6667, 0.3677], ["Ga", 0.3333, 0.1667, 0.3677], ["Ga", 0.5, 0.5, 0.3677], ["Ga", 0.6667, 0.8333, 0.3677], ["Ga", 0.5, 0.0, 0.3677], ["Ga", 0.6667, 0.3333, 0.3677], ["Ga", 0.8333, 0.6667, 0.3677], ["Ga", 0.8333, 0.1667, 0.3677], ["N", 0.1667, 0.6667, 0.3544], ["N", 0.3333, 1.0, 0.3544], ["N", 0.1667, 0.1667, 0.3544], ["N", 0.3333, 0.5, 0.3544], ["N", 0.5, 0.8333, 0.3544], ["N", 0.5, 0.3333, 0.3544], ["N", 0.6667, 0.6667, 0.3544], ["N", 0.8333, 1.0, 0.3544], ["N", 0.6667, 0.1667, 0.3544], ["N", 0.8333, 0.5, 0.3544], ["N", 0.0, 0.8333, 0.3544], ["N", 1.0, 0.3333, 0.3544], ["H", 0.3333, 1.0, 0.3331], ["H", 0.1667, 0.1667, 0.3331], ["H", 0.3333, 0.5, 0.3331], ["H", 0.5, 0.8333, 0.3331], ["H", 0.6667, 0.6667, 0.3331], ["H", 0.6667, 0.1667, 0.3331], ["H", 0.8333, 0.5, 0.3331], ["H", 0.0, 0.8333, 0.3331], ["H", 1.0, 0.3333, 0.3331], ["Ga", 0.9973, 0.4956, 0.009], ["Ga", 0.1602, 0.8345, 0.0101], ["Ga", 0.001, 0.0009, 0.9975], ["Ga", 0.1639, 0.3213, 0.0018], ["Ga", 0.3158, 0.6532, 0.9987], ["Ga", 0.3387, 0.1653, 0.9966], ["Ga", 0.495, 0.5061, 0.0015], ["Ga", 0.678, 0.8322, 0.0011], ["Ga", 0.4912, 0.9826, 0.9981], ["Ga", 0.6583, 0.3323, 0.9991], ["Ga", 0.8399, 0.6646, 0.9939], ["Ga", 0.8191, 0.1655, 0.9992], ["N", 0.1616, 0.6659, 0.0154], ["N", 0.3336, 0.9975, 0.0132], ["N", 0.1696, 0.1577, 0.013], ["N", 0.3224, 0.4942, 0.0143], ["N", 0.4968, 0.8192, 0.012], ["N", 0.4966, 0.3358, 0.0125], ["N", 0.6738, 0.6626, 0.0125], ["N", 0.8372, 0.0075, 0.0123], ["N", 0.6524, 0.1611, 0.0122], ["N", 0.829, 0.4956, 0.0121], ["N", 0.9917, 0.8323, 0.0131], ["N", 0.9951, 0.3263, 0.0129], ["Ga", 0.1687, 0.6667, 0.0568], ["Ga", 0.3369, 0.0035, 0.0548], ["Ga", 0.1674, 0.1643, 0.0538], ["Ga", 0.3326, 0.4997, 0.0547], ["Ga", 0.5, 0.8316, 0.0534], ["Ga", 0.499, 0.3334, 0.0537], ["Ga", 0.6677, 0.666, 0.0536], ["Ga", 0.8342, 0.0012, 0.0538], ["Ga", 0.6647, 0.166, 0.0537], ["Ga", 0.8297, 0.5001, 0.0545], ["Ga", 0.995, 0.8332, 0.0547], ["Ga", 0.9995, 0.3298, 0.0552], ["N", 0.0, 0.5, 0.0674], ["N", 0.1667, 0.8333, 0.0674], ["N", 0.0, 0.0, 0.0674], ["N", 0.1667, 0.3333, 0.0674], ["N", 0.3333, 0.6667, 0.0674], ["N", 0.3333, 0.1667, 0.0674], ["N", 0.5, 0.5, 0.0674], ["N", 0.6667, 0.8333, 0.0674], ["N", 0.5, 0.0, 0.0674], ["N", 0.6667, 0.3333, 0.0674], ["N", 0.8333, 0.6667, 0.0674], ["N", 0.8333, 0.1667, 0.0674], ["Ga", 0.0, 0.5, 0.1081], ["Ga", 0.1667, 0.8333, 0.1081], ["Ga", 0.0, 0.0, 0.1081], ["Ga", 0.1667, 0.3333, 0.1081], ["Ga", 0.3333, 0.6667, 0.1081], ["Ga", 0.3333, 0.1667, 0.1081], ["Ga", 0.5, 0.5, 0.1081], ["Ga", 0.6667, 0.8333, 0.1081], ["Ga", 0.5, 0.0, 0.1081], ["Ga", 0.6667, 0.3333, 0.1081], ["Ga", 0.8333, 0.6667, 0.1081], ["Ga", 0.8333, 0.1667, 0.1081], ["N", 0.1667, 0.6667, 0.1214], ["N", 0.3333, 1.0, 0.1214], ["N", 0.1667, 0.1667, 0.1214], ["N", 0.3333, 0.5, 0.1214], ["N", 0.5, 0.8333, 0.1214], ["N", 0.5, 0.3333, 0.1214], ["N", 0.6667, 0.6667, 0.1214], ["N", 0.8333, 1.0, 0.1214], ["N", 0.6667, 0.1667, 0.1214], ["N", 0.8333, 0.5, 0.1214], ["N", 0.0, 0.8333, 0.1214], ["N", 1.0, 0.3333, 0.1214], ["Ga", 0.1667, 0.6667, 0.1621], ["Ga", 0.3333, 1.0, 0.1621], ["Ga", 0.1667, 0.1667, 0.1621], ["Ga", 0.3333, 0.5, 0.1621], ["Ga", 0.5, 0.8333, 0.1621], ["Ga", 0.5, 0.3333, 0.1621], ["Ga", 0.6667, 0.6667, 0.1621], ["Ga", 0.8333, 1.0, 0.1621], ["Ga", 0.6667, 0.1667, 0.1621], ["Ga", 0.8333, 0.5, 0.1621], ["Ga", 0.0, 0.8333, 0.1621], ["Ga", 1.0, 0.3333, 0.1621], ["N", 0.0, 0.5, 0.1755], ["N", 0.1667, 0.8333, 0.1755], ["N", 0.0, 0.0, 0.1755], ["N", 0.1667, 0.3333, 0.1755], ["N", 0.3333, 0.6667, 0.1755], ["N", 0.3333, 0.1667, 0.1755], ["N", 0.5, 0.5, 0.1755], ["N", 0.6667, 0.8333, 0.1755], ["N", 0.5, 0.0, 0.1755], ["N", 0.6667, 0.3333, 0.1755], ["N", 0.8333, 0.6667, 0.1755], ["N", 0.8333, 0.1667, 0.1755], ["Ga", 0.0, 0.5, 0.2162], ["Ga", 0.1667, 0.8333, 0.2162], ["Ga", 0.0, 0.0, 0.2162], ["Ga", 0.1667, 0.3333, 0.2162], ["Ga", 0.3333, 0.6667, 0.2162], ["Ga", 0.3333, 0.1667, 0.2162], ["Ga", 0.5, 0.5, 0.2162], ["Ga", 0.6667, 0.8333, 0.2162], ["Ga", 0.5, 0.0, 0.2162], ["Ga", 0.6667, 0.3333, 0.2162], ["Ga", 0.8333, 0.6667, 0.2162], ["Ga", 0.8333, 0.1667, 0.2162], ["N", 0.1667, 0.6667, 0.2295], ["N", 0.3333, 1.0, 0.2295], ["N", 0.1667, 0.1667, 0.2295], ["N", 0.3333, 0.5, 0.2295], ["N", 0.5, 0.8333, 0.2295], ["N", 0.5, 0.3333, 0.2295], ["N", 0.6667, 0.6667, 0.2295], ["N", 0.8333, 1.0, 0.2295], ["N", 0.6667, 0.1667, 0.2295], ["N", 0.8333, 0.5, 0.2295], ["N", 0.0, 0.8333, 0.2295], ["N", 1.0, 0.3333, 0.2295], ["H", 0.3333, 1.0, 0.2507], ["H", 0.1667, 0.1667, 0.2507], ["H", 0.3333, 0.5, 0.2507], ["H", 0.5, 0.8333, 0.2507], ["H", 0.6667, 0.6667, 0.2507], ["H", 0.6667, 0.1667, 0.2507], ["H", 0.8333, 0.5, 0.2507], ["H", 0.0, 0.8333, 0.2507], ["H", 1.0, 0.3333, 0.2507], ["N", 0.9538, 0.5562, 0.683], ["Sc", 0.8363, 0.8043, 0.9347], ["La", 0.8353, 0.6068, 0.7226], ["O", 0.932, 0.8521, 0.7267], ["Sc", 0.5007, 0.7668, 0.9525], ["O", 0.0463, 0.6143, 0.8181], ["O", 0.1428, 0.2064, 0.8548], ["La", 0.2672, 0.469, 0.8246], ["O", 0.048, 0.3279, 0.8051], ["O", 0.7836, 0.1677, 0.8559], ["Sc", 0.2884, 0.9724, 0.8759], ["O", 0.2015, 0.8254, 0.6253], ["N", 0.3317, 0.3562, 0.9155], ["O", 0.5002, 0.9906, 0.6218], ["Sc", 0.3898, 0.7773, 0.7664], ["O", 0.6182, 0.2943, 0.813], ["O", 0.3044, 0.301, 0.7361], ["O", 0.0854, 0.1092, 0.6741], ["O", 0.8465, 0.8911, 0.8448], ["La", 0.4845, 0.9653, 0.7125], ["La", 0.4774, 0.2617, 0.7199], ["O", 0.3251, 0.1577, 0.6245], ["N", 0.6429, 0.7256, 0.9055], ["N", 0.208, 0.0603, 0.8993], ["La", 0.9392, 0.7479, 0.8071], ["O", 0.7973, 0.3724, 0.7477], ["La", 0.6674, 0.2862, 0.8625], ["O", 0.5822, 0.12, 0.9032], ["O", 0.9057, 0.7772, 0.8946], ["Sc", 0.9928, 0.1568, 0.6427], ["O", 0.6599, 0.3501, 0.9581], ["Sc", 0.1409, 0.6011, 0.7067], ["N", 0.9222, 0.2552, 0.673], ["N", 0.2458, 0.5488, 0.6767], ["La", 0.7131, 0.7971, 0.6335], ["O", 0.7957, 0.583, 0.8445], ["La", 0.3641, 0.1434, 0.8039], ["O", 0.118, 0.8842, 0.8513], ["O", 0.3164, 0.0325, 0.6965], ["Sc", 0.4369, 0.5961, 0.8814], ["O", 0.4016, 0.3933, 0.6736], ["O", 0.2282, 0.7905, 0.8978], ["N", 0.3884, 0.3614, 0.8027], ["La", 0.6815, 0.1534, 0.6501], ["O", 0.8088, 0.9923, 0.7891], ["La", 0.1598, 0.9195, 0.743], ["O", 0.2251, 0.5165, 0.8698], ["Sc", 0.3756, 0.8134, 0.6417], ["N", 0.6576, 0.6605, 0.7963], ["Sc", 0.0149, 0.9746, 0.8781], ["Sc", 0.9439, 0.1571, 0.9427], ["La", 0.4529, 0.5087, 0.7641], ["O", 0.5339, 0.8997, 0.794], ["O", 0.9738, 0.5043, 0.6219], ["O", 0.7419, 0.0902, 0.7338], ["Sc", 0.6548, 0.8281, 0.8148], ["O", 0.1157, 0.9892, 0.7886], ["O", 0.8265, 0.6788, 0.6212], ["La", 0.6746, 0.9591, 0.8851], ["O", 0.0378, 0.3644, 0.926], ["O", 0.8749, 0.4382, 0.8916], ["La", 0.7724, 0.9032, 0.7457], ["O", 0.4647, 0.524, 0.9634], ["O", 0.5251, 0.8707, 0.6731], ["N", 0.8942, 0.6727, 0.9557], ["N", 0.3744, 0.1718, 0.957], ["N", 0.1389, 0.3487, 0.6257], ["La", 0.23, 0.8254, 0.9426], ["La", 0.0309, 0.4988, 0.7751], ["Sc", 0.4939, 0.3895, 0.9423], ["Sc", 0.3302, 0.2681, 0.8756], ["O", 0.6386, 0.212, 0.6954], ["O", 0.979, 0.9777, 0.6235], ["N", 0.9159, 0.0709, 0.904], ["Sc", 0.8414, 0.5372, 0.6438], ["O", 0.9788, 0.6807, 0.7633], ["La", 0.8874, 0.4592, 0.9389], ["O", 0.7047, 0.7129, 0.6736], ["La", 0.5009, 0.6346, 0.6952], ["O", 0.2926, 0.5858, 0.7812], ["La", 0.0339, 0.645, 0.866], ["N", 0.6693, 0.3477, 0.629], ["O", 0.5002, 0.4914, 0.621], ["La", 0.1609, 0.2986, 0.7016], ["N", 0.468, 0.9425, 0.9588], ["Sc", 0.5705, 0.1373, 0.9435], ["O", 0.1458, 0.2826, 0.9635], ["O", 0.5242, 0.7617, 0.7379], ["La", 0.0104, 0.1077, 0.8126], ["La", 0.0046, 0.2957, 0.8791], ["O", 0.5966, 0.5212, 0.7255], ["O", 0.7027, 0.835, 0.9626], ["La", 0.1641, 0.9752, 0.655], ["Sc", 0.4805, 0.3294, 0.6415], ["O", 0.5548, 0.7563, 0.8524], ["Sc", 0.2424, 0.4551, 0.9399], ["N", 0.2559, 0.7708, 0.734], ["N", 0.4525, 0.096, 0.7579], ["Sc", 0.8377, 0.2843, 0.7131], ["O", 0.0565, 0.4174, 0.7276], ["N", 0.503, 0.4707, 0.8609], ["O", 0.8097, 0.0928, 0.6204], ["N", 0.4165, 0.6858, 0.6211], ["Sc", 0.3299, 0.4922, 0.6405], ["Sc", 0.7296, 0.6952, 0.8687], ["Sc", 0.0461, 0.4471, 0.6547], ["O", 0.7954, 0.189, 0.9601], ["O", 0.4123, 0.1524, 0.8552], ["O", 0.002, 0.0042, 0.9577], ["Sc", 0.2057, 0.1508, 0.9357], ["La", 0.6678, 0.1547, 0.7784], ["N", 0.2712, 0.6407, 0.9593], ["Sc", 0.593, 0.4758, 0.8219], ["N", 0.523, 0.7431, 0.9123]]}, "structure_after_r2scan": {"lattice_angstrom": [[9.567, 5.524, 0.0], [-9.567, 5.524, 0.0], [0.0, 0.0, 48.055]], "sites_fractional": [["Ga", 0.9988, 0.5005, 0.5842], ["Ga", 0.1746, 0.8302, 0.5873], ["Ga", 0.0029, 0.9977, 0.585], ["Ga", 0.1633, 0.3382, 0.5867], ["Ga", 0.3453, 0.6687, 0.5851], ["Ga", 0.3315, 0.1657, 0.5852], ["Ga", 0.4974, 0.4968, 0.5824], ["Ga", 0.661, 0.8335, 0.5718], ["Ga", 0.5007, 0.0046, 0.584], ["Ga", 0.669, 0.3396, 0.5885], ["Ga", 0.8378, 0.6699, 0.5829], ["Ga", 0.8312, 0.1597, 0.5836], ["N", 0.1722, 0.6647, 0.5719], ["N", 0.3321, 0.0003, 0.5712], ["N", 0.1652, 0.1693, 0.5721], ["N", 0.3319, 0.4977, 0.57], ["N", 0.4983, 0.84, 0.5679], ["N", 0.5009, 0.3305, 0.5711], ["N", 0.6661, 0.6663, 0.5699], ["N", 0.8364, 0.9964, 0.5691], ["N", 0.6693, 0.1718, 0.572], ["N", 0.8318, 0.5012, 0.5706], ["N", 0.0084, 0.8344, 0.5715], ["N", 0.995, 0.3311, 0.5711], ["Ga", 0.1672, 0.6668, 0.531], ["Ga", 0.3322, 0.9999, 0.5306], ["Ga", 0.1674, 0.1683, 0.531], ["Ga", 0.3319, 0.4991, 0.53], ["Ga", 0.4956, 0.8341, 0.5279], ["Ga", 0.5004, 0.3315, 0.5306], ["Ga", 0.6667, 0.6632, 0.5285], ["Ga", 0.8375, 0.0032, 0.5284], ["Ga", 0.667, 0.1685, 0.5309], ["Ga", 0.8325, 0.4985, 0.5303], ["Ga", 0.0027, 0.8342, 0.5306], ["Ga", 0.0002, 0.3338, 0.5304], ["N", 0.0, 0.5, 0.5165], ["N", 0.1667, 0.8333, 0.5165], ["N", 0.0, 0.0, 0.5165], ["N", 0.1667, 0.3333, 0.5165], ["N", 0.3333, 0.6667, 0.5165], ["N", 0.3333, 0.1667, 0.5165], ["N", 0.5, 0.5, 0.5165], ["N", 0.6667, 0.8333, 0.5165], ["N", 0.5, 0.0, 0.5165], ["N", 0.6667, 0.3333, 0.5165], ["N", 0.8333, 0.6667, 0.5165], ["N", 0.8333, 0.1667, 0.5165], ["Ga", 0.0, 0.5, 0.4758], ["Ga", 0.1667, 0.8333, 0.4758], ["Ga", 0.0, 0.0, 0.4758], ["Ga", 0.1667, 0.3333, 0.4758], ["Ga", 0.3333, 0.6667, 0.4758], ["Ga", 0.3333, 0.1667, 0.4758], ["Ga", 0.5, 0.5, 0.4758], ["Ga", 0.6667, 0.8333, 0.4758], ["Ga", 0.5, 0.0, 0.4758], ["Ga", 0.6667, 0.3333, 0.4758], ["Ga", 0.8333, 0.6667, 0.4758], ["Ga", 0.8333, 0.1667, 0.4758], ["N", 0.1667, 0.6667, 0.4625], ["N", 0.3333, 1.0, 0.4625], ["N", 0.1667, 0.1667, 0.4625], ["N", 0.3333, 0.5, 0.4625], ["N", 0.5, 0.8333, 0.4625], ["N", 0.5, 0.3333, 0.4625], ["N", 0.6667, 0.6667, 0.4625], ["N", 0.8333, 1.0, 0.4625], ["N", 0.6667, 0.1667, 0.4625], ["N", 0.8333, 0.5, 0.4625], ["N", 0.0, 0.8333, 0.4625], ["N", 1.0, 0.3333, 0.4625], ["Ga", 0.1667, 0.6667, 0.4217], ["Ga", 0.3333, 1.0, 0.4217], ["Ga", 0.1667, 0.1667, 0.4217], ["Ga", 0.3333, 0.5, 0.4217], ["Ga", 0.5, 0.8333, 0.4217], ["Ga", 0.5, 0.3333, 0.4217], ["Ga", 0.6667, 0.6667, 0.4217], ["Ga", 0.8333, 1.0, 0.4217], ["Ga", 0.6667, 0.1667, 0.4217], ["Ga", 0.8333, 0.5, 0.4217], ["Ga", 0.0, 0.8333, 0.4217], ["Ga", 1.0, 0.3333, 0.4217], ["N", 0.0, 0.5, 0.4084], ["N", 0.1667, 0.8333, 0.4084], ["N", 0.0, 0.0, 0.4084], ["N", 0.1667, 0.3333, 0.4084], ["N", 0.3333, 0.6667, 0.4084], ["N", 0.3333, 0.1667, 0.4084], ["N", 0.5, 0.5, 0.4084], ["N", 0.6667, 0.8333, 0.4084], ["N", 0.5, 0.0, 0.4084], ["N", 0.6667, 0.3333, 0.4084], ["N", 0.8333, 0.6667, 0.4084], ["N", 0.8333, 0.1667, 0.4084], ["Ga", 0.0, 0.5, 0.3677], ["Ga", 0.1667, 0.8333, 0.3677], ["Ga", 0.0, 0.0, 0.3677], ["Ga", 0.1667, 0.3333, 0.3677], ["Ga", 0.3333, 0.6667, 0.3677], ["Ga", 0.3333, 0.1667, 0.3677], ["Ga", 0.5, 0.5, 0.3677], ["Ga", 0.6667, 0.8333, 0.3677], ["Ga", 0.5, 0.0, 0.3677], ["Ga", 0.6667, 0.3333, 0.3677], ["Ga", 0.8333, 0.6667, 0.3677], ["Ga", 0.8333, 0.1667, 0.3677], ["N", 0.1667, 0.6667, 0.3544], ["N", 0.3333, 1.0, 0.3544], ["N", 0.1667, 0.1667, 0.3544], ["N", 0.3333, 0.5, 0.3544], ["N", 0.5, 0.8333, 0.3544], ["N", 0.5, 0.3333, 0.3544], ["N", 0.6667, 0.6667, 0.3544], ["N", 0.8333, 1.0, 0.3544], ["N", 0.6667, 0.1667, 0.3544], ["N", 0.8333, 0.5, 0.3544], ["N", 0.0, 0.8333, 0.3544], ["N", 1.0, 0.3333, 0.3544], ["H", 0.3333, 1.0, 0.3331], ["H", 0.1667, 0.1667, 0.3331], ["H", 0.3333, 0.5, 0.3331], ["H", 0.5, 0.8333, 0.3331], ["H", 0.6667, 0.6667, 0.3331], ["H", 0.6667, 0.1667, 0.3331], ["H", 0.8333, 0.5, 0.3331], ["H", 0.0, 0.8333, 0.3331], ["H", 1.0, 0.3333, 0.3331], ["Ga", 0.0034, 0.5045, 0.9948], ["Ga", 0.162, 0.8324, 0.0091], ["Ga", 0.001, 0.0033, 0.9972], ["Ga", 0.1607, 0.3244, 0.0015], ["Ga", 0.324, 0.6579, 0.9985], ["Ga", 0.3396, 0.1682, 0.9968], ["Ga", 0.5003, 0.5087, 0.0023], ["Ga", 0.6803, 0.8383, 0.0016], ["Ga", 0.495, 0.9848, 0.9982], ["Ga", 0.6652, 0.3389, 0.0001], ["Ga", 0.8363, 0.664, 0.9948], ["Ga", 0.8247, 0.1734, 0.9998], ["N", 0.1672, 0.6682, 0.0143], ["N", 0.3338, 0.9988, 0.0127], ["N", 0.1698, 0.1609, 0.0126], ["N", 0.3259, 0.495, 0.0139], ["N", 0.5013, 0.8237, 0.0128], ["N", 0.4985, 0.3372, 0.013], ["N", 0.6748, 0.6689, 0.0135], ["N", 0.8403, 0.0114, 0.0128], ["N", 0.6548, 0.1638, 0.0126], ["N", 0.8321, 0.5007, 0.0128], ["N", 0.9954, 0.8351, 0.0123], ["N", 0.9973, 0.3321, 0.013], ["Ga", 0.1664, 0.6637, 0.0547], ["Ga", 0.3361, 0.0027, 0.0543], ["Ga", 0.1672, 0.1655, 0.0533], ["Ga", 0.332, 0.4994, 0.0542], ["Ga", 0.4998, 0.8314, 0.0534], ["Ga", 0.5002, 0.3339, 0.0536], ["Ga", 0.6689, 0.6668, 0.0537], ["Ga", 0.8352, 0.0029, 0.0536], ["Ga", 0.6653, 0.1668, 0.0536], ["Ga", 0.8336, 0.5007, 0.0529], ["Ga", 0.9955, 0.8332, 0.0541], ["Ga", 0.9994, 0.3338, 0.0533], ["N", 0.0, 0.5, 0.0674], ["N", 0.1667, 0.8333, 0.0674], ["N", 0.0, 0.0, 0.0674], ["N", 0.1667, 0.3333, 0.0674], ["N", 0.3333, 0.6667, 0.0674], ["N", 0.3333, 0.1667, 0.0674], ["N", 0.5, 0.5, 0.0674], ["N", 0.6667, 0.8333, 0.0674], ["N", 0.5, 0.0, 0.0674], ["N", 0.6667, 0.3333, 0.0674], ["N", 0.8333, 0.6667, 0.0674], ["N", 0.8333, 0.1667, 0.0674], ["Ga", 0.0, 0.5, 0.1081], ["Ga", 0.1667, 0.8333, 0.1081], ["Ga", 0.0, 0.0, 0.1081], ["Ga", 0.1667, 0.3333, 0.1081], ["Ga", 0.3333, 0.6667, 0.1081], ["Ga", 0.3333, 0.1667, 0.1081], ["Ga", 0.5, 0.5, 0.1081], ["Ga", 0.6667, 0.8333, 0.1081], ["Ga", 0.5, 0.0, 0.1081], ["Ga", 0.6667, 0.3333, 0.1081], ["Ga", 0.8333, 0.6667, 0.1081], ["Ga", 0.8333, 0.1667, 0.1081], ["N", 0.1667, 0.6667, 0.1214], ["N", 0.3333, 1.0, 0.1214], ["N", 0.1667, 0.1667, 0.1214], ["N", 0.3333, 0.5, 0.1214], ["N", 0.5, 0.8333, 0.1214], ["N", 0.5, 0.3333, 0.1214], ["N", 0.6667, 0.6667, 0.1214], ["N", 0.8333, 1.0, 0.1214], ["N", 0.6667, 0.1667, 0.1214], ["N", 0.8333, 0.5, 0.1214], ["N", 0.0, 0.8333, 0.1214], ["N", 1.0, 0.3333, 0.1214], ["Ga", 0.1667, 0.6667, 0.1621], ["Ga", 0.3333, 1.0, 0.1621], ["Ga", 0.1667, 0.1667, 0.1621], ["Ga", 0.3333, 0.5, 0.1621], ["Ga", 0.5, 0.8333, 0.1621], ["Ga", 0.5, 0.3333, 0.1621], ["Ga", 0.6667, 0.6667, 0.1621], ["Ga", 0.8333, 1.0, 0.1621], ["Ga", 0.6667, 0.1667, 0.1621], ["Ga", 0.8333, 0.5, 0.1621], ["Ga", 0.0, 0.8333, 0.1621], ["Ga", 1.0, 0.3333, 0.1621], ["N", 0.0, 0.5, 0.1755], ["N", 0.1667, 0.8333, 0.1755], ["N", 0.0, 0.0, 0.1755], ["N", 0.1667, 0.3333, 0.1755], ["N", 0.3333, 0.6667, 0.1755], ["N", 0.3333, 0.1667, 0.1755], ["N", 0.5, 0.5, 0.1755], ["N", 0.6667, 0.8333, 0.1755], ["N", 0.5, 0.0, 0.1755], ["N", 0.6667, 0.3333, 0.1755], ["N", 0.8333, 0.6667, 0.1755], ["N", 0.8333, 0.1667, 0.1755], ["Ga", 0.0, 0.5, 0.2162], ["Ga", 0.1667, 0.8333, 0.2162], ["Ga", 0.0, 0.0, 0.2162], ["Ga", 0.1667, 0.3333, 0.2162], ["Ga", 0.3333, 0.6667, 0.2162], ["Ga", 0.3333, 0.1667, 0.2162], ["Ga", 0.5, 0.5, 0.2162], ["Ga", 0.6667, 0.8333, 0.2162], ["Ga", 0.5, 0.0, 0.2162], ["Ga", 0.6667, 0.3333, 0.2162], ["Ga", 0.8333, 0.6667, 0.2162], ["Ga", 0.8333, 0.1667, 0.2162], ["N", 0.1667, 0.6667, 0.2295], ["N", 0.3333, 1.0, 0.2295], ["N", 0.1667, 0.1667, 0.2295], ["N", 0.3333, 0.5, 0.2295], ["N", 0.5, 0.8333, 0.2295], ["N", 0.5, 0.3333, 0.2295], ["N", 0.6667, 0.6667, 0.2295], ["N", 0.8333, 1.0, 0.2295], ["N", 0.6667, 0.1667, 0.2295], ["N", 0.8333, 0.5, 0.2295], ["N", 0.0, 0.8333, 0.2295], ["N", 1.0, 0.3333, 0.2295], ["H", 0.3333, 1.0, 0.2507], ["H", 0.1667, 0.1667, 0.2507], ["H", 0.3333, 0.5, 0.2507], ["H", 0.5, 0.8333, 0.2507], ["H", 0.6667, 0.6667, 0.2507], ["H", 0.6667, 0.1667, 0.2507], ["H", 0.8333, 0.5, 0.2507], ["H", 0.0, 0.8333, 0.2507], ["H", 1.0, 0.3333, 0.2507], ["N", 0.9608, 0.5712, 0.6825], ["Sc", 0.8368, 0.8186, 0.9349], ["La", 0.8403, 0.6327, 0.7233], ["O", 0.9363, 0.8819, 0.7268], ["Sc", 0.5208, 0.7455, 0.9492], ["O", 0.0516, 0.6557, 0.8175], ["O", 0.1237, 0.2019, 0.8548], ["La", 0.3097, 0.5393, 0.8278], ["O", 0.073, 0.3847, 0.8084], ["O", 0.7672, 0.1764, 0.8535], ["Sc", 0.2718, 0.9839, 0.8743], ["O", 0.2063, 0.8313, 0.6256], ["N", 0.3359, 0.3747, 0.9155], ["O", 0.5036, 0.9978, 0.6219], ["Sc", 0.4054, 0.8196, 0.7653], ["O", 0.6198, 0.3225, 0.8122], ["O", 0.309, 0.3147, 0.7368], ["O", 0.0961, 0.1284, 0.6739], ["O", 0.8285, 0.9015, 0.8466], ["La", 0.492, 0.9915, 0.7117], ["La", 0.4936, 0.293, 0.7205], ["O", 0.3292, 0.166, 0.6242], ["N", 0.6225, 0.7396, 0.9079], ["N", 0.2002, 0.0795, 0.898], ["La", 0.9459, 0.791, 0.8068], ["O", 0.7927, 0.4026, 0.7445], ["La", 0.6566, 0.2963, 0.8631], ["O", 0.5848, 0.1349, 0.9036], ["O", 0.8915, 0.7852, 0.8939], ["Sc", 0.0017, 0.1741, 0.6432], ["O", 0.6561, 0.3496, 0.9595], ["Sc", 0.1483, 0.6221, 0.7067], ["N", 0.9318, 0.2724, 0.6723], ["N", 0.2558, 0.5726, 0.676], ["La", 0.7272, 0.8193, 0.635], ["O", 0.7945, 0.6152, 0.8422], ["La", 0.3717, 0.1703, 0.8036], ["O", 0.1025, 0.906, 0.8496], ["O", 0.3296, 0.059, 0.6941], ["Sc", 0.4293, 0.5735, 0.8886], ["O", 0.4088, 0.4106, 0.6742], ["O", 0.2221, 0.8027, 0.8937], ["N", 0.384, 0.3872, 0.8038], ["La", 0.6875, 0.1637, 0.6501], ["O", 0.8425, 0.0116, 0.7905], ["La", 0.165, 0.9469, 0.742], ["O", 0.2312, 0.5072, 0.8723], ["Sc", 0.3809, 0.8193, 0.6424], ["N", 0.6553, 0.6838, 0.7941], ["Sc", 0.0007, 0.9926, 0.8764], ["Sc", 0.9363, 0.1634, 0.9416], ["La", 0.4506, 0.5351, 0.7648], ["O", 0.5651, 0.9377, 0.7911], ["O", 0.9742, 0.515, 0.6218], ["O", 0.7568, 0.1233, 0.7342], ["Sc", 0.6687, 0.8544, 0.8151], ["O", 0.1358, 0.023, 0.7868], ["O", 0.8262, 0.687, 0.6209], ["La", 0.6624, 0.9674, 0.8829], ["O", 0.0246, 0.3668, 0.9245], ["O", 0.8724, 0.4478, 0.8869], ["La", 0.774, 0.9262, 0.7477], ["O", 0.4953, 0.5375, 0.9642], ["O", 0.5378, 0.8873, 0.6726], ["N", 0.8672, 0.6733, 0.9555], ["N", 0.3706, 0.1783, 0.9574], ["N", 0.1469, 0.3634, 0.6256], ["La", 0.2652, 0.8196, 0.94], ["La", 0.0525, 0.5445, 0.7772], ["Sc", 0.4944, 0.3891, 0.9432], ["Sc", 0.3159, 0.2742, 0.8749], ["O", 0.6467, 0.2364, 0.6939], ["O", 0.9866, 0.9891, 0.6237], ["N", 0.9009, 0.0786, 0.9028], ["Sc", 0.8421, 0.5477, 0.6443], ["O", 0.9876, 0.7138, 0.7628], ["La", 0.8734, 0.4771, 0.9375], ["O", 0.7153, 0.7234, 0.6737], ["La", 0.511, 0.6602, 0.6954], ["O", 0.3064, 0.635, 0.7823], ["La", 0.0139, 0.6655, 0.8657], ["N", 0.6705, 0.3557, 0.6289], ["O", 0.4923, 0.4852, 0.6205], ["La", 0.1692, 0.3164, 0.7023], ["N", 0.4806, 0.9477, 0.9593], ["Sc", 0.5844, 0.1426, 0.9444], ["O", 0.141, 0.2851, 0.9628], ["O", 0.5279, 0.7891, 0.7369], ["La", 0.0504, 0.1703, 0.8088], ["La", 0.9926, 0.3081, 0.8769], ["O", 0.6003, 0.5482, 0.7264], ["O", 0.716, 0.8521, 0.9637], ["La", 0.171, 0.9878, 0.6556], ["Sc", 0.4816, 0.3337, 0.6427], ["O", 0.546, 0.7536, 0.8489], ["Sc", 0.2212, 0.4524, 0.9389], ["N", 0.2621, 0.7957, 0.7327], ["N", 0.4644, 0.115, 0.7567], ["Sc", 0.8458, 0.3125, 0.7127], ["O", 0.0647, 0.4389, 0.7277], ["N", 0.5125, 0.4821, 0.8623], ["O", 0.8165, 0.1015, 0.6206], ["N", 0.4267, 0.6962, 0.6209], ["Sc", 0.3374, 0.5029, 0.6413], ["Sc", 0.7145, 0.7065, 0.8686], ["Sc", 0.0535, 0.4659, 0.6547], ["O", 0.789, 0.1848, 0.9607], ["O", 0.402, 0.163, 0.8539], ["O", 0.003, 0.0104, 0.9572], ["Sc", 0.2012, 0.154, 0.9365], ["La", 0.6793, 0.1893, 0.7778], ["N", 0.3015, 0.6432, 0.9589], ["Sc", 0.5991, 0.4999, 0.8213], ["N", 0.498, 0.7623, 0.9085]]}, "definitions": "The barrier for holes is the channel's valence edge less the insulator's, and that for electrons is the insulator's conduction edge less the channel's. By our own rule, the glass's valence edge passes over one filled level for every 20 anions, which in oxides usually puts it 0.2 to 0.7 eV under the highest, and with nitrogen can put it further. Its conduction edge passes over up to as many empty levels that are spread over fewer than ten atoms.", "run_times": ["r²SCAN and HSE06 on the channel's crystal (4 atoms): 11 s on 16 vCPUs (Intel Xeon).", "melt, quench and vibrations of the glass with PET-MAD, 6 runs (97 atoms): 1,672 to 2,139 s each on 4 vCPUs (AMD EPYC).", "r²SCAN relaxation of the glass in the DFT code, 6 runs (97 atoms): 268 to 889 s each on 16 vCPUs (AMD EPYC).", "levels of the glass in the DFT code, once with HSE06 and twice with dielectric-dependent PBE0, 6 runs (97 atoms): 283 to 752 s each on 16 vCPUs (AMD EPYC).", "melt and quench of the insulator on the channel with PET-MAD, 10 runs (282 atoms): 1,044 to 1,842 s each on 16 vCPUs (AMD EPYC, Intel Xeon).", "r²SCAN relaxation of the stack in the DFT code, 10 runs (372 atoms): 539 to 1,372 s each on 16 vCPUs (AMD EPYC, Intel Xeon)."]}